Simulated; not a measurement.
{"formula": "AlBr2Cl", "space_group": "Amm2", "property": "spin–orbit splittings at the band edges", "method": {"name": "r²SCAN with spin–orbit coupling", "program": "dft", "known_error": "In our tests on 11 semiconductors with no atom heavier than tellurium, r²SCAN's split-off energies were typically 5% under the measured ones (in Carrier and Wei, arXiv:cond-mat/0403409), while its gaps are usually too narrow, and its spin splittings have had only one test against measurement (Sakano et al., arXiv:1205.3005)."}, "notes": ["The bands, and so the gap, were made self-consistent with spin–orbit coupling, with no atom moved.", "Coordinates of k are in the reciprocal axes of the conventional cell.", "The remaining notes are on the crystal's structure and ground state.", "The gap of a halide in r²SCAN+rVV10 is typically 25 to 35% too narrow, by our tests."], "structure": {"cell": {"a": 6.034, "b": 11.056, "c": 6.447}, "sites": [["Al", "4c", 0.2536, 0, 0], ["Br", "2a", 0, 0, 0.3063], ["Br", "2b", 0.5, 0, 0.6891], ["Br", "4d", 0, 0.1551, 0.852], ["Cl", "4e", 0.5, 0.1417, 0.1369]], "relaxed_in": "r²SCAN+rVV10", "starting_structure": "a calculated one from the Open Quantum Materials Database"}, "values": {"r²SCAN_gap_without_the_coupling_eV": 3.67, "r²SCAN_gap_with_the_coupling_eV": 3.65, "valence_top_at": "near k = (0.02, 1, 0.29)", "conduction_bottom_at": "Γ", "valence_spin_splitting_meV": 3, "conduction_spin_splitting_meV": 0, "conduction_spin_splitting_coefficient_α_eV_Å": "under 0.05"}, "ground_state": {"method": "r²SCAN+rVV10", "program": "dft", "energy_above_hull_meV_per_atom": 56, "magnetic_order": "none"}, "notes_on_the_results": {"notes": ["Without the coupling, neither edge is a threefold level that lies clear of the other bands, so no split-off energy is given.", "Spins at the valence edge: the band's two branches lie 3.3 meV apart. The edge is a valley away from the k-points at which time reversal makes them meet, so it has no linear coefficient. Of such points the band comes nearest to the edge at the zone-boundary point k = (0, 1, 0), 54 meV lower, near which its branches part by 2αk, with α of 0.10 eV Å along [1 0 0] and next to nothing across it.", "Spins at the conduction edge: the band's two branches lie within 1 meV of each other. Near Γ they have no splitting that is linear in k, or one with a coefficient under 0.05 eV Å. The fit gives about 0.022, which is too small to be resolved here."]}, "run_times": {"this_property": ["r²SCAN single point, 2 runs (8 atoms): 8 s (48 k-points) and 20 s (180 k-points) on 4 vCPUs (Intel Xeon).", "r²SCAN single point with band energies, 3 runs (8 atoms, 48 k-points): from 10 s (bands at 11 k-points) to 19 s (bands at 63 k-points) on 4 vCPUs (Intel Xeon), summing to 43 s.", "r²SCAN+SOC single point with band energies (8 atoms, 48 k-points, with a search for the band edges over many further k-points): 18 s on 16 vCPUs (Intel Xeon).", "Together these used 9.5 vCPU-minutes."]}}